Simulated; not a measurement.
{"series": "Ca on Y's site in different crystals", "what_changes": "the host, in order of its band gap", "about": "These values are gathered from the members' own records, and the series may have further members that aren't given here. A pair of members is compared in the methods that have both. The methods disagree on it if two put it in opposite orders, each by more than any stated margin, and it's otherwise too close to tell if one is within that margin. Signs are counted likewise. A percentage is null where the mean size is within the margin. Agreement between methods doesn't show that they're right.", "quantities": [{"quantity": "the donor level, at which it stops being positive, in eV below the conduction-band bottom", "methods_and_checks": ["Each member is one guest atom in a supercell at one k-point, corrected for the cell's size, and usually by a larger cell in r²SCAN, which in narrow gaps has four. With VASP its structures were searched for in PBEsol and relaxed in r²SCAN, with rVV10 where that is named. The hybrids HSE06 and DD-RSH-CAM, in our DFT code, start mainly from those and from each other's, and r²SCAN's levels are set against HSE06's band edges, so the three aren't independent. Spin–orbit coupling is left out. Where an element has several sites, members may be on different ones. A value that isn't settled is left out, and the members' own records have further doubts. On 104 measured levels r²SCAN was 14% of the gap off on average, which passed our mark. It missed on 3d metals on a site and in Ge. On 105 measured levels HSE06 was 13% of the gap off on average, which passed our mark. It missed on 3d metals on a site, on interstitials and in Ge. On 98 measured levels DD-RSH-CAM was 16% of the gap off on average, which passed our mark. It missed on 3d metals on a site, on interstitials, in Ge, on single acceptors, on interstitial hydrogen and on 3d metals. The tests of the method as it's run here weren't blind: the calculation, and our rules for which values count, were refined after results on those cases had been seen, though nothing was fitted to them. In earlier blind tests against measurement, all three passed our mark on hydrogen and missed it on single donors, and r²SCAN passed it on 3d metals and missed it on single acceptors. A level in the gap is never negative, so the tally of signs says nothing here."], "members": [{"member": "Y2O3 (Ia-3)", "note": "It is (+1/−1) in HSE06 and DD-RSH-CAM. It isn't settled in r²SCAN.", "HSE06": 4.83, "DD-RSH-CAM": 5.17}, {"member": "Y3Al5O12 (Ia-3d)", "note": "It is (+1/−1) in HSE06. None is counted, though there may be one, in r²SCAN. It was also given starting structures that our other runs suggested, which other members may have lacked.", "HSE06": 5.51, "DD-RSH-CAM": 6.21}, {"member": "YOF (R-3m)", "note": "It is (+1/−1) in HSE06 and DD-RSH-CAM. It isn't settled in r²SCAN.", "HSE06": 5.29, "DD-RSH-CAM": 5.92}, {"member": "YF3 (Pnma)", "note": "None is counted, though there may be one, in r²SCAN.", "HSE06": 9.87, "DD-RSH-CAM": 10.36}], "agreement": {"margin": 0.05, "DD-RSH-CAM against HSE06": {"on_each_member's_sign": {"agree": 4, "disagree": 0}, "on_each_pair's_order": {"agree": 6, "disagree": 0}, "mean_difference": 0.54, "mean_absolute_difference_as_percent_of_the_mean_size": 8.5, "mean_absolute_difference_in_changes_between_members_as_percent_of_their_mean_size": 8.0}}}, {"quantity": "the acceptor level, at which it turns negative, in eV above the valence-band top", "methods_and_checks": ["Each member is one guest atom in a supercell at one k-point, corrected for the cell's size, and usually by a larger cell in r²SCAN, which in narrow gaps has four. With VASP its structures were searched for in PBEsol and relaxed in r²SCAN, with rVV10 where that is named. The hybrids HSE06 and DD-RSH-CAM, in our DFT code, start mainly from those and from each other's, and r²SCAN's levels are set against HSE06's band edges, so the three aren't independent. Spin–orbit coupling is left out. Where an element has several sites, members may be on different ones. A value that isn't settled is left out, and the members' own records have further doubts. On 104 measured levels r²SCAN was 14% of the gap off on average, which passed our mark. It missed on 3d metals on a site and in Ge. On 105 measured levels HSE06 was 13% of the gap off on average, which passed our mark. It missed on 3d metals on a site, on interstitials and in Ge. On 98 measured levels DD-RSH-CAM was 16% of the gap off on average, which passed our mark. It missed on 3d metals on a site, on interstitials, in Ge, on single acceptors, on interstitial hydrogen and on 3d metals. The tests of the method as it's run here weren't blind: the calculation, and our rules for which values count, were refined after results on those cases had been seen, though nothing was fitted to them. In earlier blind tests against measurement, all three passed our mark on hydrogen and missed it on single donors, and r²SCAN passed it on 3d metals and missed it on single acceptors. A level in the gap is never negative, so the tally of signs says nothing here."], "members": [{"member": "Y2O3 (Ia-3)", "note": "It is (+1/−1) in HSE06 and DD-RSH-CAM. It rests on a trapped carrier's orbital in r²SCAN.", "r²SCAN": 1.0, "HSE06": 0.83, "DD-RSH-CAM": 1.91}, {"member": "Y3Al5O12 (Ia-3d)", "note": "It is (+1/−1) in HSE06. It rests on a trapped carrier's orbital in r²SCAN. It was also given starting structures that our other runs suggested, which other members may have lacked.", "r²SCAN": 1.36, "HSE06": 0.77, "DD-RSH-CAM": 2.06}, {"member": "YOF (R-3m)", "note": "It is (+1/−1) in HSE06 and DD-RSH-CAM. It rests on a trapped carrier's orbital in r²SCAN.", "r²SCAN": 1.55, "HSE06": 1.35, "DD-RSH-CAM": 2.61}, {"member": "YF3 (Pnma)", "note": "It rests on a trapped carrier's orbital in r²SCAN.", "r²SCAN": 2.19, "HSE06": 1.04, "DD-RSH-CAM": 3.23}], "agreement": {"margin": 0.05, "all methods": {"on_each_member's_sign": {"agree": 4, "disagree": 0}, "on_each_pair's_order": {"agree": 4, "disagree": 2}}, "HSE06 against r²SCAN": {"on_each_member's_sign": {"agree": 4, "disagree": 0}, "on_each_pair's_order": {"agree": 4, "disagree": 2}, "mean_difference": -0.527, "mean_absolute_difference_as_percent_of_the_mean_size": 34.6, "mean_absolute_difference_in_changes_between_members_as_percent_of_their_mean_size": 88.6}, "DD-RSH-CAM against r²SCAN": {"on_each_member's_sign": {"agree": 4, "disagree": 0}, "on_each_pair's_order": {"agree": 6, "disagree": 0}, "mean_difference": 0.927, "mean_absolute_difference_as_percent_of_the_mean_size": 60.8, "mean_absolute_difference_in_changes_between_members_as_percent_of_their_mean_size": 32.2}}}, {"quantity": "formation energy from the elements at 0 K, with the Fermi level in mid-gap, in eV", "methods_and_checks": ["The guest comes from its element at 0 K, and any atom that it replaces returns to its own, so no compound limits their chemical potentials. The Fermi level is in the middle of HSE06's gap, and each method has its own lowest charge there. The elements have r²SCAN's structures and magnetic orders in each method, but for weak moments and moves worth under 0.05 eV, and any change that r²SCAN found in a larger supercell is added in each. Unless it's noted otherwise, the r²SCAN and rev-vdW-DF2 values are VASP's, shifted by our DFT code's difference from it on single points in r²SCAN. The HSE06 value comes from the same code and supercells as its levels, with no dispersion forces. The rev-vdW-DF2 value comes from single points in VASP on r²SCAN's structures and spins, at each charge within 0.5 eV of the lowest in r²SCAN. HSE06's and rev-vdW-DF2's formation energies haven't been checked against measurements."], "members": [{"member": "Y2O3 (Ia-3)", "note": "HSE06's value rests on elemental Y, and a hybrid is poorly suited to a metal with partly filled d bands.", "r²SCAN": 2.48, "HSE06": 2.63, "rev-vdW-DF2": 2.17}, {"member": "Y3Al5O12 (Ia-3d)", "note": "HSE06's value rests on elemental Y, and a hybrid is poorly suited to a metal with partly filled d bands. It was also given starting structures that our other runs suggested, which other members may have lacked.", "r²SCAN": 2.47, "HSE06": 2.57, "rev-vdW-DF2": 2.25}, {"member": "YOF (R-3m)", "note": "HSE06's value rests on elemental Y, and a hybrid is poorly suited to a metal with partly filled d bands.", "r²SCAN": 2.12, "HSE06": 2.27, "rev-vdW-DF2": 1.83}, {"member": "YF3 (Pnma)", "note": "HSE06's value rests on elemental Y, and a hybrid is poorly suited to a metal with partly filled d bands.", "r²SCAN": 2.29, "HSE06": 2.37, "rev-vdW-DF2": 2.04}], "agreement": {"margin": 0.1, "all methods": {"on_each_member's_sign": {"agree": 4, "disagree": 0}, "on_each_pair's_order": {"agree": 4, "disagree": 0, "too_close_to_tell": 2}}, "HSE06 against r²SCAN": {"on_each_member's_sign": {"agree": 4, "disagree": 0}, "on_each_pair's_order": {"agree": 4, "disagree": 0, "too_close_to_tell": 2}, "mean_difference": 0.12, "mean_absolute_difference_as_percent_of_the_mean_size": 5.1, "mean_absolute_difference_in_changes_between_members_as_percent_of_their_mean_size": 20.6}, "rev-vdW-DF2 against r²SCAN": {"on_each_member's_sign": {"agree": 4, "disagree": 0}, "on_each_pair's_order": {"agree": 5, "disagree": 0, "too_close_to_tell": 1}, "mean_difference": -0.268, "mean_absolute_difference_as_percent_of_the_mean_size": 11.4, "mean_absolute_difference_in_changes_between_members_as_percent_of_their_mean_size": 24.6}}}]}